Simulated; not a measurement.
{"property": "migration barrier of a dopant or an impurity", "host": "La2O3", "host_structure": "hexagonal", "guest": "W", "defect": "interstitial W", "charge": 2, "unpaired_electrons": 0, "choice_of_charge": "A rough first look in r²SCAN tried the charges +6, +5, +4, +3 and +2. This one was taken as the lowest of those over part of the gap. It needn't be the stable one at a given Fermi level.", "definition": "The highest point of the lowest path that was found on which the guest can travel without end in at least one direction, counted from the defect's lowest form (a form is a relaxed local minimum), at a fixed charge and spin. As for diffusion in equilibrium, the path needn't pass through that form, though a guest that starts there has to get out of it first. The guest may take a host atom's site while that atom stays beside it (within 3.3 Å for the lowest form, unless the path has a lower one, and about 4.7 Å on the way, or 0.3 Å more in the larger cell). It leaves out the energy to form the defect, and any trapping at others.", "method": "Plane-wave PAW DFT in our DFT code, on the host's r²SCAN lattice, with the supercell fixed and all atoms free. Forms were relaxed from many starts and joined by climbing-image elastic bands, in r²SCAN at 420 eV, in 90 sites with one mean-value k-point. The search then went on from its low forms and hops in 240 sites with the Γ point. In all it took 295 relaxations and 238 bands in r²SCAN. r²SCAN's barrier is from single points on the deciding structures, at 520 eV with one mean-value k-point. HSE06's adds to each of those the change from r²SCAN to HSE06 in the 90-site cell, where both relaxed the forms and the bands. HSE06 had no search of its own. The barrier has no spin polarisation. Single points at 420 eV, with the searches' k-points, then tested the lowest form and the highest saddle against r²SCAN's triplet and, if that lay under 2.5 eV above, against a start with opposite spins. Warnings about magnetism can come from those. A charged cell has a uniform background, and no correction, which would nearly cancel in a barrier. There is no zero-point, thermal, spin–orbit or added dispersion term.", "known_errors": "Against measured barriers of interstitials, r²SCAN missed 13 in covalent semiconductors, mostly silicon, by 0.11 eV on average (at worst 0.75 too low); 5 of H, Li and He in TiO₂, SnO₂ and In₂O₃ by 0.42 eV on average (at worst 1.15 too low); and 10 loosely measured ones, most in nitrides, by 0.43 eV on average (at worst 1.15 too low). HSE06 did about as well. None was of a halogen or in HfO₂, ZrO₂ or Al₂O₃, and a measured barrier can include trapping or be along a harder direction. The search can miss a lower form or path. A second one, with other random starts and twice the effort, moved 3 of 97 barriers by over 0.1 eV. VASP, on the same structures, came within 0.02 eV of 18 r²SCAN barriers of closed-shell defects in hosts with a gap, on average, and 0.11 at worst.", "migration_barrier_eV": {"r2SCAN": 2.1, "HSE06": 2.09}, "r2SCAN_barrier_is_for_travel": "within the (0 0 1) plane", "directions": {"about": "These are r²SCAN's as relaxed, and those by extent count from form A. Directions and planes are in the conventional cell, and stand for their equivalents, which together may span more dimensions than one path does. All but the lowest had a lighter search, and so are upper bounds.", "r2SCAN_barriers_by_extent_of_travel_eV": {"within the (0 0 1) plane": 2.1, "in all three dimensions": 3.05}}, "path": {"about": "Structures and energies here are r²SCAN's as relaxed, before the final single points, and energies count from form A. A letter stands for all of a form's copies by symmetry, and a hop may be taken either way. Up to five of the lowest forms are listed, with those on the path. Other atoms than those named may lie well off their sites.", "forms": {"A": {"r2SCAN_energy_eV": 0.0, "is": "W between the sites. Nearest to the guest are 7 O at 2.21 to 2.23 Å."}, "B": {"r2SCAN_energy_eV": 1.2, "is": "W between the sites. Nearest to the guest are 3 O at 1.86 to 2.00 Å."}, "C": {"r2SCAN_energy_eV": 1.26, "is": "W between the sites. Nearest to the guest are 2 O at 1.89 Å and 2 O at 2.13 to 2.14 Å."}, "D": {"r2SCAN_energy_eV": 1.44, "is": "W between the sites. Nearest to the guest are 4 O at 1.87 to 2.19 Å."}, "E": {"r2SCAN_energy_eV": 1.66, "is": "W between the sites. Nearest to the guest are 4 O at 1.86 to 2.14 Å."}, "F": {"r2SCAN_energy_eV": 1.92, "is": "W between the sites. Nearest to the guest are 4 O at 1.98 to 2.00 Å."}}, "hops": [{"hop": 1, "between": ["B", "A"], "largest_moves": "W by 1.1 Å", "r2SCAN_energies_along_it_eV": [1.2, 1.32, 1.91, 0.51, 0.0]}, {"hop": 2, "between": ["B", "F"], "largest_moves": "W by 1.3 Å and O by 1.1 Å", "r2SCAN_energies_along_it_eV": [1.2, 1.49, 1.91, 2.1, 1.96, 1.92], "is_the_highest": true}], "a_sequence_of_hops_that_repeats": [1, 2, 2, 1], "at_the_highest_saddle": "Nearest to the guest are 3 O at 1.85 to 1.97 Å."}, "other_spins_with_energies_over_this_lowest_form": [{"unpaired_electrons": 2, "lowest_form_eV": {"r2SCAN": 0.13, "HSE06": 0.13}, "top_of_its_path_eV": {"r2SCAN": 2.55, "HSE06": 2.53}}], "r2SCAN_as_relaxed_by_sites_in_the_supercell_eV": {"90": 2.23, "240": 2.1, "90, for the larger cell's form and saddle": 2.23}, "structures": {"about": "The cells are the host's r²SCAN ones. The atoms are those within 4.5 Å of the guest, in Å from it, as r²SCAN relaxed them. The saddle needn't lie beside the lowest form.", "space_group": "P-3m1 (164)", "conventional_cell_ang": [[3.936, 0.0, 0.0], [-1.968, 3.408, 0.0], [0.0, 0.0, 6.124]], "supercell_ang": [[15.743, 0.0, 0.0], [-7.872, 13.634, 0.0], [0.0, 0.0, 18.372]], "lowest_form": ["W 0.00 0.00 0.00", "O 0.00 0.00 2.21", "O 0.00 2.14 0.61", "O 1.85 -1.07 0.61", "O -1.85 -1.07 0.61", "O 1.71 0.99 -1.05", "O 0.00 -1.97 -1.04", "O -1.71 0.99 -1.05", "La 0.00 -2.44 1.49", "La 2.12 1.22 1.49", "La -2.12 1.22 1.49", "La -2.06 -1.19 -1.97", "La 0.00 2.37 -1.97", "La 2.06 -1.19 -1.97", "O 0.00 0.00 -3.48"], "highest_saddle": ["W 0.00 0.00 0.00", "O -0.90 0.64 1.48", "O 0.83 -0.15 -1.70", "O 0.71 -1.76 0.51", "La 1.43 -0.22 2.32", "O -0.91 2.49 -0.79", "La -1.41 0.83 -2.34", "O -3.11 -0.23 -1.03", "O 3.09 0.77 0.98", "La 0.95 -2.66 -1.84", "La -3.17 -0.33 1.47", "La 3.06 0.85 -1.54", "La -0.99 3.09 1.58", "O -0.95 -1.72 3.22", "O -1.29 -1.61 -3.24", "O -0.94 -3.70 -0.95", "O 1.22 2.09 3.12", "La -0.98 -3.60 1.47", "O -2.99 -2.56 0.83", "O 0.95 2.24 -3.33", "La -2.97 -2.57 -1.62", "O 2.95 3.07 -0.91", "O 0.92 4.19 0.84", "La 0.90 4.08 -1.58"]}, "warnings_in_any_run_including_those_set_aside": {"cutoff_below_recommended": "The cutoff of 420 eV is below the recommended 500 eV.", "changed_orbitals": "An atom's p, d or f electrons moved to other orbitals or atoms between two SCF runs.", "neb_electronic_states": "The barrier may be based on energies from two different electronic states.", "neb_end_point": "The first end point is at least 0.575 eV higher than another geometry on the same side of the energy maximum, so the barrier from this end point is underestimated.", "changed_spin": "The magnetic moment of an atom or the cell changed by 0.5 Bohr magnetons between two SCF runs.", "lost_moment": "An atom or the cell lost its initial magnetic moment."}, "run_times": ["a first look at one charge, with several r²SCAN relaxations side by side, in our DFT code (91 atoms): 722 s on 16 vCPUs (AMD EPYC).", "a stretch of the search, which is many r²SCAN relaxations and elastic bands, in our DFT code, 20 runs (91 to 241 atoms): 691 to 7,850 s each on 16 vCPUs (AMD EPYC).", "r²SCAN single point, in our DFT code, 7 runs (91 atoms): 20 to 54 s each on 16 vCPUs (AMD EPYC).", "r²SCAN single point, at the higher cutoff and on the finer mesh, in our DFT code, 4 runs (241 atoms): 121 to 335 s each on 16 vCPUs (AMD EPYC).", "relaxations in r²SCAN and then in HSE06, in our DFT code, 2 runs (91 atoms): 130 to 487 s each on 16 vCPUs (AMD EPYC).", "elastic bands in r²SCAN and then in HSE06, with their ends' relaxations, in our DFT code, 2 runs (91 atoms): 1,099 to 1,947 s each on 16 vCPUs (AMD EPYC).", "HSE06 single point, in our DFT code, 2 runs (91 atoms): 123 to 197 s each on 16 vCPUs (AMD EPYC).", "r²SCAN single points that test a closed shell against spin-polarised states, in our DFT code (241 atoms): 821 s on 16 vCPUs (AMD EPYC).", "r²SCAN and HSE06 single points that test a closed shell against spin-polarised states, in our DFT code, 2 runs (91 atoms): 588 to 669 s each on 16 vCPUs (AMD EPYC).", "a stretch of the search, which is many r²SCAN relaxations and elastic bands, in our DFT code, 3 runs (241 atoms): 6,648 to 7,291 s each on 32 vCPUs (AMD EPYC).", "elastic bands in r²SCAN and then in HSE06, with their ends' relaxations, in our DFT code (91 atoms): 2,916 s on 32 vCPUs (AMD EPYC)."]}